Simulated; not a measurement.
{"fragment": "(CH3)2NNH2", "formula": "C2H8N2", "covered_by": "acac*, 4 in the cell, or 2.5 a nm²", "abbreviations": {"acac": "acetylacetonate, C5H7O2"}, "face": "Ru(0001)", "about": "Part of a network of reactions for the thermal atomic layer deposition of Ru on itself. The slab was cut from the crystal at rev-vdW-DF2's lattice (a = 2.711, c = 4.276 Å), and is 6.4 Å thick, with its lowest 50% of atoms held. In rev-vdW-DF2's tests of this slab with Cl, CO and an adatom, a finer k-mesh than the energies' moved an energy of adsorption by up to 0.01 eV (0.5%), a wider cell (where the site was the same) by 0.01 eV (0.6%), and more held layers by 0.07 eV (3.3%), where the percentages are of those energies' mean size.", "method": "Plane-wave PAW DFT in our DFT code. rev-vdW-DF2 made the structures and vibrations, from starts that learned potentials proposed, and r²SCAN+rVV10, optB88-vdW and RPBE are single points on those structures. optB88-vdW is close kin to rev-vdW-DF2, so their agreement shows little. RPBE has no dispersion, so it binds large fragments too weakly, to the slab and to each other. A star marks what is adsorbed. Energies are electronic, with no zero-point energy unless they say so. PET-MAD ran with D3 dispersion. The slab is Ru100, with its lowest 50 atoms held, in a cell of 1.59 nm² by 25 Å, with a dipole correction. Its k-mesh is 2×2 shifted for structures and 3×3 shifted for energies, which are extrapolated from a Gaussian smearing of 0.2 eV. Each energy had a search for lower electronic states. rev-vdW-DF2's also tested for a magnet, and the other methods have spin only where it found one. In a bond or a structure the slab's atoms are marked (s) and the layer's (l), and z is from the slab's highest atom under the layer alone. Atoms count as bonded within 1.22 times the sum of their covalent radii plus 0.1 Å, and hollows of different stacking aren't told apart. Wavenumbers are with the slab held still, so by the reduced mass the stretch of a bond to one of its atoms is too low, by up to about half where that atom is much the lighter. The layer is held still too, so the stretch of a heavy atom's bond to one of its light atoms can be several times too low. The layer's copies are spectators, and whatever the equation names is added to them. Every structure has that same count, which stay whole on the slab but are arranged anew, and its energy is taken against the layer alone, as its own search arranged it, which needn't be the lowest way. What is added can squeeze the spectators into the rest of a small cell, which can cost more than on a wide face at this coverage. Only a metal atom that is added, bare or in a complex, may bond to spectators, and not if one of its ligands is their like. Any other bond to one counts as another species, and so as another step. Whether such a layer would form, or last at a process's temperature, isn't tested here.", "the_layer_alone_in_rev-vdW-DF2": {"copies_by_their_bonds": {"C to 1 Ru (×2); O to 1 Ru (×2)": 2, "C to 1 Ru (×3); O to 1 Ru; O to 2 Ru": 1, "C to 1 Ru; H to 1 Ru (×2); O to 1 Ru (×2)": 1}}, "known_errors": ["Against 9 binding energies of H, O and small molecules on Ru, Rh and Ir, derived from measurements, the mean absolute error was 0.33 eV (29% of the mean size) in rev-vdW-DF2, 0.49 (43%) in r²SCAN+rVV10, 0.33 (29%) in optB88-vdW and 0.29 (25%) in RPBE. In rev-vdW-DF2, all of them were too strong. RPBE's error is mostly that of NH₃ and two alkanes, which it binds too weakly or not at all. In rev-vdW-DF2, 7 differences between them of over 0.2 eV (0.61 on average) were 25% off, and 100% had the right sign. So rev-vdW-DF2 missed our pass mark (0.2 eV and 25%, with differences under 50% off and 85% right in sign). Trends between faces are barely tested. No measured case had a halogen, a precursor or a large ligand, or was on Mo or a compound.", "That check is of clean faces. Among spectators only two values were checked, water's binding among O on Ru and CO's barrier to burning among O on Rh (with 0.44 of a layer, against the measured 0.5), and the mean absolute error was 0.18 eV (20% of the mean size) in rev-vdW-DF2, 0.33 (37%) in r²SCAN+rVV10, 0.18 (21%) in optB88-vdW and 0.27 (30%) in RPBE. These are too few for a pass.", "A lower arrangement may exist. A fragment that is no step's reactant has seldom had such a start.", "Of 161 random states and tops on covered faces, a search twice as long from another seed found one lower by over 0.1 eV for 29 (18%), by 1.12 eV at most, and only a higher one for 25. It found one for 1 of the 2 that had none.", "In 14 random cases with no spin in the narrower cells, VASP's r²SCAN+rVV10 gave the saddles' heights over their two ends within 0.008 eV of this program's on average (1.0% of their mean size), and 0.04 eV at worst."], "search": "The learned potential PET-MAD relaxed 73 starts, and then 32 changes to the lowest. Another learned potential relaxed the lowest again. DFT relaxed 3 of the proposed structures.", "reaction": "(CH3)2NNH2(g) → (CH3)2NNH2*", "its_energy_eV": {"covered": {"rev-vdW-DF2": -1.03, "r²SCAN+rVV10": -1.21, "optB88-vdW": -1.32, "RPBE": 0.06, "range": "1.38 eV, 152% of their mean size (0.29 eV without RPBE)", "signs": "differ, but only by RPBE's"}, "clean": {"rev-vdW-DF2": -1.81, "r²SCAN+rVV10": -2.06, "optB88-vdW": -1.81, "RPBE": -0.49}}, "rise_from_the_clean_face_eV": {"rev-vdW-DF2": 0.78, "r²SCAN+rVV10": 0.86, "optB88-vdW": 0.48, "RPBE": 0.55, "range": "0.38 eV, 57% of their mean size (0.38 eV without RPBE)", "signs": "agree"}, "in_rev-vdW-DF2": {"bonded": "N to 1 Ru (×2)", "bonded_on_the_clean_face": "N to 1 Ru (×2)", "bonds_to_the_slab_Å": {"N5–Ru(s)": [2.34], "N10–Ru(s)": [2.19]}, "own_bonds_Å": {"C1–N5": 1.47, "N5–C6": 1.48, "N5–N10": 1.48}, "bader_charge_e": 0.21, "bader_charges_e": {"C1": 0.28, "N5": -0.65, "C6": 0.26, "N10": -0.72}, "work_function_eV": {"the_layer_alone": 3.63, "with_it": 2.94}, "wavenumbers_cm-1": "107 144 177 203 238 256 312 372 455 479 531 664 770 913 987 1077 1099 1124 1172 1200 1326 1361 1383 1401 1416 1425 1449 1555 2802 2866 2881 3024 3042 3047 3075 3284", "to_the_nearest_spectators_Å": ["H12–O(l) 1.73", "H11–H(l) 2.24", "H9–O(l) 2.25"], "structure_Å": "C1 0.00 0.00 2.65; H2 -0.88 0.65 2.62; H3 -0.19 -0.91 2.04; H4 0.19 -0.34 3.69; N5 1.17 0.74 2.15; C6 1.50 1.79 3.14; H7 2.37 2.36 2.79; H8 1.71 1.33 4.13; H9 0.63 2.45 3.20; N10 2.25 -0.27 2.00; H11 2.09 -1.02 2.69; H12 3.15 0.22 2.21; Ru(s) 1.01 1.46 -0.07; Ru(s) 2.37 -0.82 -0.11; O(l) 4.08 1.63 1.87; H(l) 3.89 -2.25 3.20; O(l) -0.62 3.95 2.09"}, "notes": ["Some of the clean face's values are from a cell of another width."], "run_times": ["a search for a fragment's layers with the learned potential PET-MAD (226 atoms): 8,138 s on 16 vCPUs (AMD EPYC).", "anneals by molecular dynamics, and relaxations with a learned potential, and not DFT (156 atoms): 108 s on one shared H100.", "relaxations with a learned potential, and not DFT, 2 runs (156 to 168 atoms): 2 to 3 s each on one shared H100.", "rev-vdW-DF2 relaxation of a slab in our DFT code, 7 runs (156 to 168 atoms): 301 to 1,219 s each on 16 vCPUs (AMD EPYC, Intel Xeon).", "a run of our DFT code that needed more memory (156 atoms): 382 s on 16 vCPUs (AMD EPYC).", "rev-vdW-DF2 single point on a slab in our DFT code, with a search for lower electronic states (156 atoms): 546 s on 32 vCPUs (AMD EPYC).", "a search for a fragment's poses with the learned potential PET-MAD (112 atoms): 613 s on 16 vCPUs (AMD EPYC).", "a search for a fragment's poses among spectators with the learned potential PET-MAD (168 atoms): 944 s on 16 vCPUs (AMD EPYC).", "rev-vdW-DF2 single point on a slab in our DFT code, with a search for lower electronic states, 3 runs (156 to 168 atoms): 96 to 1,074 s each on 16 vCPUs (AMD EPYC).", "r²SCAN+rVV10 single point on a slab in our DFT code, with a search for lower electronic states, 2 runs (156 to 168 atoms): 575 to 793 s each on 16 vCPUs (AMD EPYC, Intel Xeon).", "optB88-vdW single point on a slab in our DFT code, with a search for lower electronic states, 2 runs (156 to 168 atoms): 142 to 174 s each on 16 vCPUs (AMD EPYC).", "RPBE single point on a slab in our DFT code, with a search for lower electronic states, 2 runs (156 to 168 atoms): 101 to 143 s each on 16 vCPUs (AMD EPYC).", "rev-vdW-DF2 force constants of an adsorbate by finite differences in our DFT code, 2 runs (168 atoms): 1,251 to 1,259 s each on 16 vCPUs (AMD EPYC)."]}